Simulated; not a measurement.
{"formula": "W2BeB", "space_group": "Amm2", "property": "electric field gradients and quadrupole couplings", "method": {"name": "r²SCAN", "program": "dft", "known_error": "In our tests on 74 crystals, 83 quadrupole couplings of various elements lay typically 10% from the measured ones, and within 25% four times in five, though small ones can be far off."}, "notes": ["The gradients are for atoms at rest. Vzz is the tensor's principal value of largest size. A coupling is the size of eQVzz/h, for the isotope's tabulated quadrupole moment Q (Stone, IAEA, INDC(NDS)-0833, 2021). A site's number counts its element's sites in the structure's order.", "Spin–orbit coupling is left out, which can move the gradients at and beside W. In our tests it moved some heavy elements' by next to nothing, and Bi's in Bi₂Se₃ by over half.", "We haven't compared a gradient at W1 and W2 with measurement, so the known error doesn't cover it."], "caution": "Some of these results are doubtful; see the notes after them.", "values": {"sites": {"W1": {"Vzz_1e21_V_per_m2": -15.0, "asymmetry": 0.46}, "W2": {"Vzz_1e21_V_per_m2": 1.84, "asymmetry": 0.62}, "Be": {"Vzz_1e21_V_per_m2": 0.07, "asymmetry": 0.43, "isotope": "9Be", "quadrupole_coupling_size_MHz": 0.094, "highest_NQR_line_MHz": 0.048}, "B": {"Vzz_1e21_V_per_m2": 0.08, "asymmetry": 0.44, "Vzz_axis": "along c", "isotope": "11B", "quadrupole_coupling_size_MHz": 0.074, "highest_NQR_line_MHz": 0.038}}}, "structure": {"cell": {"a": 3.17, "b": 3.179, "c": 8.57}, "sites": [["W", "2a", 0, 0, 0], ["W", "2b", 0.5, 0, 0.2958], ["Be", "2a", 0, 0, 0.7113], ["B", "2b", 0.5, 0, 0.5815]], "relaxed_in": "r²SCAN", "starting_structure": "a calculated one from the Open Quantum Materials Database"}, "ground_state": {"method": "r²SCAN", "program": "dft", "energy_above_hull_meV_per_atom": 0, "magnetic_order": "none"}, "notes_on_the_results": {"notes": ["By Löwdin's projections, B's p orbital along the axis of Vzz holds 0.92 electrons, and the two across it 0.89 each on average. These counts move charge from anions to cations, so they compare only between sites with like neighbours, and to about 0.03 electron. In our tests an imbalance of under 0.2 electron followed the gradient poorly.", "At W1, W2 and Be, a coarser mesh of k-points may change the gradient by up to a quarter, or by 0.04 × 10²¹ V/m² where it is small."]}, "run_times": {"this_property": ["r²SCAN single point with electric field gradients, 2 runs (4 atoms): 16 s (9,438 k-points) and 31 s (23,322 k-points) on 16 vCPUs (Intel Xeon).", "r²SCAN single point (4 atoms, 5,040 k-points): 32 s on 4 vCPUs (Intel Xeon).", "Together these used 15 vCPU-minutes."]}}